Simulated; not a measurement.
{"formula": "SrPt8P2", "space_group": "C2/m", "property": "electric field gradients and quadrupole couplings", "method": {"name": "r²SCAN", "program": "dft", "known_error": "In our tests on 74 crystals, 83 quadrupole couplings of various elements lay typically 10% from the measured ones, and within 25% four times in five, though small ones can be far off."}, "notes": ["The gradients are for atoms at rest. Vzz is the tensor's principal value of largest size. A coupling is the size of eQVzz/h, for the isotope's tabulated quadrupole moment Q (Stone, IAEA, INDC(NDS)-0833, 2021). A site's number counts its element's sites in the structure's order.", "Spin–orbit coupling is left out, which can move the gradients at and beside Pt. In our tests it moved some heavy elements' by next to nothing, and Bi's in Bi₂Se₃ by over half."], "caution": "Some of these results are doubtful; see the notes after them.", "structure": {"cell": {"a": 11.962, "b": 4.071, "c": 9.328, "beta": 127.29}, "sites": [["Sr", "2a", 0, 0, 0], ["Pt", "4i", 0.0279, 0, 0.3735], ["Pt", "4i", 0.2636, 0, 0.9098], ["Pt", "4i", 0.3226, 0, 0.6526], ["Pt", "4i", 0.3332, 0, 0.3478], ["P", "4i", 0.44, 0, 0.2091]], "relaxed_in": "r²SCAN", "starting_structure": "a guess, made by putting other elements into another crystal's structure, and relaxing or resizing it with learned potentials"}, "values": {"sites": {"Sr": {"Vzz_1e21_V_per_m2": -4.36, "asymmetry": 0.35, "Vzz_axis": "towards a neighbouring Pt", "isotope": "87Sr", "quadrupole_coupling_size_MHz": 32.2, "highest_NQR_line_MHz": 5.31}, "Pt1": {"Vzz_1e21_V_per_m2": null}, "Pt2": {"Vzz_1e21_V_per_m2": null}, "Pt3": {"Vzz_1e21_V_per_m2": null}, "Pt4": {"Vzz_1e21_V_per_m2": null}, "P": {"Vzz_1e21_V_per_m2": 2.83, "asymmetry": 0.76}}}, "ground_state": {"method": "r²SCAN", "program": "dft", "energy_above_hull_meV_per_atom": 0, "magnetic_order": "none"}, "notes_on_the_results": {"notes": ["In 10²¹ V/m², Vzz comes out as −4.41 (asymmetry 0.50) at Pt1, −7.75 (asymmetry 0.96) at Pt2, +6.69 (asymmetry 0.81) at Pt3 and −8.04 (asymmetry 0.61) at Pt4. That isn't given as a value, since it's what is left of large parts that cancel, on which our codes have disagreed.", "At P, a coarser mesh of k-points may change the gradient by up to a quarter, or by 0.04 × 10²¹ V/m² where it is small.", "Where the asymmetry is near 1, Vzz's sign and axis say little."]}, "run_times": {"this_property": ["r²SCAN single point with electric field gradients, 2 runs (11 atoms): 13 s (525 k-points) and 26 s (1,120 k-points) on 16 vCPUs (AMD EPYC)."]}}